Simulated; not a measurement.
{"formula": "CaGeO3", "space_group": "P-1", "property": "infrared spectrum", "method": {"name": "r²SCAN, from the harmonic vibrations at Γ and the Born charges", "program": "dft", "known_error": "In our tests of r²SCAN on 200 measured infrared and Raman lines of 41 crystals, half of the frequencies were within 1.6% and nine in ten within 7%, soft ones worst, but no intensity was compared with a measurement."}, "notes": ["By symmetry, the optical modes are 45Ag, seen in Raman spectra alone; and 42Au, seen in infrared spectra alone.", "The lines are at their harmonic, transverse frequencies. Stability away from Γ wasn't calculated. Only some are described one by one, mostly the strongest. Intensities are areas, averaged over directions and for a mole of the formula as it's written. A relative one has the largest as 100, and is null where symmetry forbids the line. Only the main shares of the kinetic energy are given. A line with no motion named may still stretch bonds.", "The remaining notes are on the crystal's structure and ground state.", "A real form can lie above another if it is made at high pressure or temperature. DFT can also misrank two forms, as r²SCAN puts rutile above anatase, and hcp Co above bcc.", "The gap in r²SCAN is typically 20 to 30% too narrow, by our tests."], "structure": {"cell": {"a": 7.301, "b": 7.543, "c": 8.135, "alpha": 103.48, "beta": 94.7, "gamma": 90.12}, "sites": [["Ca", "2i", 0.0305, 0.2536, 0.0123], ["Ca", "2i", 0.2586, 0.9269, 0.7078], ["Ca", "2i", 0.2614, 0.4261, 0.7085], ["Ge", "2i", 0.222, 0.5558, 0.3223], ["Ge", "2i", 0.225, 0.1063, 0.3184], ["Ge", "2i", 0.4464, 0.7739, 0.0947], ["O", "2i", 0.0259, 0.5736, 0.192], ["O", "2i", 0.0278, 0.0238, 0.1884], ["O", "2i", 0.2252, 0.6373, 0.538], ["O", "2i", 0.2306, 0.1268, 0.5321], ["O", "2i", 0.2589, 0.3197, 0.2707], ["O", "2i", 0.289, 0.7257, 0.9195], ["O", "2i", 0.3167, 0.2291, 0.9039], ["O", "2i", 0.4185, 0.6295, 0.2387], ["O", "2i", 0.421, 0.9971, 0.2261]], "relaxed_in": "r²SCAN", "starting_structure": "a measured one from the Crystallography Open Database"}, "values": {"infrared_active_lines": 42, "strongest_line_cm-1": 771, "its_intensity_km_per_mol": 431, "total_intensity_km_per_mol": 2897, "highest_polar_longitudinal_frequency_cm-1": 957, "lines": [{"frequency_cm-1": 63, "symmetry": "Ag", "relative_intensity": null, "raman_active": true, "kinetic_energy": "Ge 48%, O 36%, Ca 16%"}, {"frequency_cm-1": 269, "symmetry": "Au", "relative_intensity": 28, "raman_active": false, "kinetic_energy": "O 50%, Ca 39%"}, {"frequency_cm-1": 305, "symmetry": "Au", "relative_intensity": 35, "raman_active": false, "kinetic_energy": "O 63%, Ca 22%"}, {"frequency_cm-1": 339, "symmetry": "Au", "relative_intensity": 37, "raman_active": false, "kinetic_energy": "O 84%"}, {"frequency_cm-1": 356, "symmetry": "Au", "relative_intensity": 48, "raman_active": false, "kinetic_energy": "O 81%"}, {"frequency_cm-1": 737, "symmetry": "Au", "relative_intensity": 72, "raman_active": false, "kinetic_energy": "O 89%", "motion": "stretches Ge–O"}, {"frequency_cm-1": 771, "symmetry": "Au", "relative_intensity": 100, "raman_active": false, "kinetic_energy": "O 81%, Ge 19%", "motion": "stretches Ge–O"}, {"frequency_cm-1": 776, "symmetry": "Au", "relative_intensity": 61, "raman_active": false, "kinetic_energy": "O 91%", "motion": "stretches Ge–O"}, {"frequency_cm-1": 852, "symmetry": "Au", "relative_intensity": 44, "raman_active": false, "kinetic_energy": "O 83%, Ge 17%", "motion": "stretches Ge–O"}, {"frequency_cm-1": 943, "symmetry": "Ag", "relative_intensity": null, "raman_active": true, "kinetic_energy": "O 95%", "motion": "stretches Ge–O"}], "all_absorbing_lines_cm-1": [81, 121, 130, 139, 145, 147, 172, 175, 193, 204, 208, 216, 230, 236, 244, 267, 269, 275, 278, 299, 305, 308, 314, 327, 339, 350, 356, 384, 403, 431, 453, 514, 534, 737, 749, 771, 776, 808, 813, 852, 865, 942], "their_relative_intensities": [0, 1, 1, 4, 1, 1, 2, 2, 3, 7, 10, 3, 8, 8, 4, 10, 28, 3, 11, 4, 35, 27, 8, 7, 37, 16, 48, 8, 11, 6, 5, 12, 21, 72, 18, 100, 61, 2, 4, 44, 7, 15]}, "ground_state": {"method": "r²SCAN", "program": "dft", "energy_above_hull_meV_per_atom": 12, "magnetic_order": "none"}, "notes_on_the_results": {"notes": ["The Born charges, as means over directions and each element's atoms, are 2.41 for Ca, 3.14 for Ge and −1.85 for O.", "The remaining notes are on the crystal's structure and ground state.", "The crystal lies 12 meV per atom above another structure of this formula, one from the Materials Project in space group I4_1/a."]}, "run_times": {"this_property": ["r²SCAN DFPT Γ-point phonons, permittivity and Born charges with their ground state (30 atoms, 24 k-points, 32-point k-mesh for the field's response in a reduced basis): 25 min on 16 vCPUs (AMD EPYC)."]}}